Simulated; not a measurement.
{"formula": "RbBr", "space_group": "Fm-3m", "property": "the electronic and static permittivities, Born charges and optical vibrations at Γ", "method": {"name": "the dielectric response, starting from the crystal as relaxed in RPBE", "program": "our DFT code", "run_in": "RPBE", "as_run": ["Our DFT code calculated the response to a field and the vibrations at Γ by perturbation theory in RPBE, for the relaxed crystal."], "by_quantity": ["birefringence: RPBE, of the electrons alone, at long wavelengths; in size", "refractive index: RPBE, of the electrons alone, at long wavelengths"], "in_general": "Perturbation theory gives the electronic permittivity and, except in most magnets, the Born charges. Where it can't take the ground state's functional, another stands in. Harmonic vibrations give the ions' part. Against measurements, r²SCAN's electronic permittivity was typically 5% off (HSE06's 2%), at worst 31% high or 66% low, and the top frequency 3%. Across 120 crystals, r²SCAN's static permittivity was typically 4% off below 20, and 21% above. Our DFT code gives the electrons' response and force constants. A repeat uses VASP. Our own scripts take slopes where runs give only forces or Berry phases, impose symmetry and sum rules, find the modes, and apply Gonze and Lee's formulas."}, "notes": ["Our DFT code calculated the response to a field and the vibrations at Γ by perturbation theory in RPBE, for the relaxed crystal."], "values": {"electronic_permittivity": 2.3, "static_permittivity": 6.8, "refractive_index": 1.516, "birefringence": 0, "lowest_optical_vibration_at_Γ_in_cm⁻¹": 62, "highest_vibration_at_Γ_without_the_longitudinal_shift_in_cm⁻¹": 62, "highest_vibration_at_Γ_with_the_longitudinal_shift_in_cm⁻¹": 107}, "structure": {"cell": {"a": 7.254}, "sites": [["Rb", "4a", 0, 0, 0], ["Br", "4b", 0.5, 0.5, 0.5]], "relaxed_in": "RPBE", "starting_structure": "a measured one from the Crystallography Open Database"}, "notes_on_the_results": {"notes": ["Electronic permittivity ε∞, with the ions held: 2.30. Well below the gap and above the vibrations, the mean gives a refractive index of 1.516.", "Born charges in e, as means over directions: Rb +1.18, Br −1.18.", "Static permittivity, with the ions free and the cell held: 6.79. The ions' part comes from the vibration at 62 cm⁻¹, whose kinetic energy is 52% Br and 48% Rb.", "Optical vibrations at Γ, without the longitudinal shift, in cm⁻¹: 62* (×3). Those marked * are infrared-active. With the field that a long polar wave brings, the highest frequency in any direction is 107 cm⁻¹."]}, "run_times": {"this_calculation": ["Our DFT code, RPBE DFPT Γ-point phonons, permittivity and Born charges with their ground state (2 atoms, 5×5×5 k-mesh): 4 s on 4 vCPUs (Intel Xeon)."]}}